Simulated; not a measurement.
{"material": "AlN with Dy on 8.33% of the cation sites, stress-free", "series": ["AlN with 4 X on cation sites, in a cell of 48 formula units, stress-free: the element X changes", "AlN with n Dy on cation sites, in a cell of 48 formula units, stress-free: the number n changes"], "method": "Plane-wave PAW DFT in our DFT code, with static nuclei, in a neutral periodic cell of 48 formula units, Al44Dy4N48. Structures were searched with the learned potential PET-MAD, which also proposed the steps, and relaxed on r²SCAN+rVV10's forces at the k-point (¼, ¼, ¼). Values in r²SCAN, PBEsol and LDA are each relaxed again in that functional, on its own lattice, and HSE06's are single points on the r²SCAN+rVV10 structures. Energies, gaps and charges are taken on four k-points that include Γ, after a search for lower electronic states, which also tries spin in the main method, and in the others if the gap is narrow. A gap is between the last filled and the first empty level there, a defect's included. The smooth cutoff is centred at 570 eV, or 510 eV in HSE06. The cell's size and c/a are free, and it keeps its hexagonal shape. The cations are in one fixed quasi-random arrangement. The 4f shell of Dy is held in the core. Coordinations are Hoppe's effective ones, with their weighted bond lengths. The dopants' and vacancies' sites aren't searched again in the reversed state, so it can differ in energy. Uniform reversal is a climbing elastic band on which the columns of atoms along c are held in step. The atoms are otherwise free. A barrier is its top over the starting state. That top wasn't tested for a second unstable direction, so a lower way may lie beside it. The polarisation is half the charge that a reversal moves along c, by Berry phases. Those phases, and the images' and the reversed state's energies, are at (¼, ¼, ¼). The steepest slope is the field along c at which the band's own path would run downhill throughout. Nothing is relaxed in a field, so it only estimates the intrinsic coercive field. Real films switch by nuclei and moving walls, at lower fields. The free path holds no atoms, and its barrier depends on the cell's size. It was searched with PET-MAD, on which its way between the saddles rests. The other methods have only the saddle that is highest in the main one.", "known_errors": ["The checks against measurements give mean differences, for r²SCAN+rVV10 unless another method is named. Our marks were set beforehand. A value's is in brackets, and changes between compositions or stresses have to be within 50% of their size, with 80% going the right way.", "The polarisation, against the remanent one of AlScN, AlBN, AlYN, AlGdN, GaScN and ZnMgO films: 7% off on 15 values (mark 10%); the changes are 37% off; 6 of 6 go the right way. This met our marks.", "The steepest slope of a uniform reversal's energy against its polarisation, in stress-free cells, against alloy films' coercive fields: 4.0 times as large on 9 values (mark 50%). This missed our marks. In clamped AlScN it's 6 times. Films switch by nuclei and moving walls.", "That slope's relative changes, against those of coercive fields: the changes are 39% off; 12 of 14 go the right way. This met our marks.", "Barriers have no measured values. Other dopants weren't checked, nor the effects of vacancies.", "VASP's r²SCAN+rVV10 differs by 1% on 6 barriers (of 228 meV per formula unit on average).", "In undoped crystals, on 24 barriers (of 409 meV per formula unit on average), the differences from the RPA are 3% for r²SCAN+rVV10, 4% for r²SCAN, 8% for PBEsol, 4% for LDA and 2% for HSE06.", "The free path is searched twice, the second time harder, and the lower sound one is kept. ", "Our DFT code warns that the Berry phases' mesh is coarse, but 2×2×4 k-points changed 7 polarisations by 0.2% at most.", "Another quasi-random arrangement of the dopants changed 12 uniform barriers by 4% on average, and 19 meV per formula unit at most."], "starting_state": {"r²SCAN+rVV10": {"a_A": 3.165, "c_A": 5.025, "c_over_a": 1.588, "mean_u": 0.3841, "least_and_most_buckling_of_a_column_A": [0.41, 0.65], "volume_per_cation_site_A3": 21.8, "by_element": {"Al": {"coordination": 4.0, "bond_A": 1.899, "bader_charge_e": 2.5}, "Dy": {"coordination": 4.1, "bond_A": 2.195, "bader_charge_e": 1.88}, "N": {"coordination": 3.8, "bond_A": 1.906, "bader_charge_e": -2.44}}}, "gap_eV": {"r²SCAN+rVV10": 4.17, "HSE06": 4.93}}, "uniform_reversal": {"by the layered hexagonal structure": {"motion": "Each buckled layer flattens, and buckles the other way.", "barrier_meV_per_formula_unit": {"r²SCAN+rVV10": 223.3, "r²SCAN": 232.9, "PBEsol": 184.4, "LDA": 183.7, "HSE06": 220.5}, "polarisation_uC_per_cm2": {"r²SCAN+rVV10": 127.4, "r²SCAN": 127.2, "PBEsol": 126.3, "LDA": 128.2}, "steepest_slope_as_a_field_there_and_back_MV_per_cm": {"r²SCAN+rVV10": [29.2, 29.1], "r²SCAN": [30.4, 29.8], "PBEsol": [24.5, 24.8], "LDA": [25.4, 25.3]}, "reversed_state's_energy_meV_per_formula_unit": {"r²SCAN+rVV10": 0.6, "r²SCAN": 0.6, "PBEsol": 0.5, "LDA": 0.5}, "r²SCAN+rVV10": {"anions'_mean_travel_against_the_cations_A": 1.165, "effective_charge_of_an_anion_over_that_travel_e": -2.98, "images": {"charge_switched_uC_per_cm2": [0.0, 7.9, 18.5, 34.4, 57.0, 87.8, 128.0, 167.8, 198.2, 220.6, 236.3, 247.0, 254.8], "energy_meV_per_formula_unit": [0.0, 15.4, 55.7, 116.4, 179.7, 218.8, 223.2, 217.9, 178.7, 116.4, 56.4, 16.1, 0.6], "largest_force_left_eV_per_A": 0.04}}, "top": {"r²SCAN+rVV10": {"a_A": 3.349, "c_A": 4.249, "c_over_a": 1.269, "mean_u": 0.5005, "least_and_most_buckling_of_a_column_A": [-0.01, 0.0], "volume_per_cation_site_A3": 20.63, "by_element": {"Al": {"coordination": 4.5, "bond_A": 1.953, "bader_charge_e": 2.52}, "Dy": {"coordination": 4.9, "bond_A": 2.211, "bader_charge_e": 1.86}, "N": {"coordination": 4.4, "bond_A": 1.963, "bader_charge_e": -2.46}}}, "gap_eV": {"r²SCAN+rVV10": 3.27, "HSE06": 4.02}}}}, "lowest_free_path_found": {"search": "PET-MAD relaxed 10 paths, towards 1 reversed state. The one that was kept, by its r²SCAN+rVV10 top, began as the route by the layered hexagonal structure, taken by single columns. It has 21 high summits in PET-MAD, of which r²SCAN+rVV10 refined 1.", "barrier_meV_per_formula_unit": {"r²SCAN+rVV10": 73.4, "r²SCAN": 69.9, "PBEsol": 71.8, "LDA": 75.0, "HSE06": 69.3}, "r²SCAN+rVV10": {"barrier_eV_per_cell": 3.52, "barrier_over_the_lowest_uniform_one": 0.33, "columns_at_the_top": {"under a fifth of the way": 16, "on their way": 1, "over four fifths of the way": 7}}, "top": {"r²SCAN+rVV10": {"a_A": 3.176, "c_A": 5.08, "c_over_a": 1.599, "mean_u": 0.4579, "least_and_most_buckling_of_a_column_A": [-0.66, 0.66], "volume_per_cation_site_A3": 22.2, "by_element": {"Al": {"coordination": 3.9, "bond_A": 1.894, "bader_charge_e": 2.5}, "Dy": {"coordination": 4.1, "bond_A": 2.212, "bader_charge_e": 1.9}, "N": {"coordination": 3.8, "bond_A": 1.9, "bader_charge_e": -2.45}}}, "gap_eV": {"r²SCAN+rVV10": 3.84, "HSE06": 4.55}}}, "changes": {"from": "AlN, stress-free", "the barrier to uniform reversal by the layered hexagonal structure, in meV per formula unit": {"r²SCAN+rVV10": -2.9, "r²SCAN": -1.9, "PBEsol": -10.1, "LDA": -10.4, "HSE06": -3.1, "methods_agree_on_the_sign": "too close to tell"}, "the barrier on the lowest free path found, in meV per formula unit": {"r²SCAN+rVV10": -21.6, "r²SCAN": -21.5, "PBEsol": -20.7, "LDA": -21.0, "HSE06": -22.7, "methods_agree_on_the_sign": "yes"}, "the polarisation that reverses by the layered hexagonal structure, in μC/cm²": {"r²SCAN+rVV10": -7.6, "r²SCAN": -7.5, "PBEsol": -7.5, "LDA": -7.8, "methods_agree_on_the_sign": "yes"}}, "r²SCAN+rVV10_structure_at_the_top_by_the_layered_hexagonal_structure": {"cell_A": [[10.046, 0.0, 0.0], [0.0, 11.601, 0.0], [0.0, 0.0, 8.497]], "fractional_positions": {"Al": "0.9976 0.0031 0.9705; 0.1634 0.2507 0.9708; 0.0010 0.1668 0.2192; 0.1588 0.4155 0.2118; 0.9938 0.0019 0.4714; 0.1611 0.2520 0.4708; 0.0002 0.1670 0.7225; 0.1575 0.4170 0.7292; 0.9967 0.5002 0.9713; 0.1608 0.7515 0.9699; 0.0029 0.6663 0.2193; 0.1581 0.9156 0.2120; 0.9933 0.4989 0.4705; 0.1580 0.7527 0.4723; 0.0004 0.6643 0.7228; 0.1578 0.9162 0.7299; 0.3298 0.0000 0.9708; 0.5032 0.2408 0.9790; 0.3294 0.1702 0.2115; 0.5076 0.4080 0.2158; 0.5061 0.2431 0.4623; 0.3302 0.1662 0.7304; 0.3264 0.5044 0.9744; 0.4978 0.7537 0.9615; 0.3272 0.6774 0.2106; 0.5011 0.9209 0.2107; 0.5010 0.7551 0.4819; 0.3262 0.6763 0.7306; 0.5054 0.9190 0.7308; 0.6714 0.9990 0.9709; 0.8348 0.2474 0.9706; 0.6719 0.1622 0.2192; 0.8383 0.4089 0.2186; 0.6744 0.9979 0.4708; 0.8348 0.2474 0.4708; 0.6714 0.1594 0.7222; 0.8400 0.4132 0.7230; 0.6756 0.4966 0.9710; 0.8394 0.7533 0.9636; 0.8387 0.9200 0.2190; 0.6778 0.4949 0.4710; 0.8406 0.7539 0.4791; 0.6727 0.6684 0.7226; 0.8364 0.9183 0.7230", "Dy": "0.3306 0.9987 0.4708; 0.5016 0.4110 0.7254; 0.3293 0.5047 0.4653; 0.6674 0.6694 0.2216", "N": "0.9990 0.0048 0.2173; 0.1637 0.2506 0.2165; 0.0006 0.1650 0.4731; 0.1442 0.4098 0.4685; 0.9983 0.0031 0.7253; 0.1655 0.2515 0.7256; 0.9995 0.1673 0.9691; 0.1607 0.4158 0.9742; 0.9961 0.5014 0.2176; 0.1619 0.7509 0.2162; 0.0002 0.6623 0.4741; 0.1411 0.9096 0.4699; 0.9978 0.4998 0.7247; 0.1599 0.7533 0.7265; 0.9986 0.6649 0.9686; 0.1602 0.9168 0.9729; 0.3298 0.0017 0.2036; 0.5020 0.2403 0.2164; 0.3311 0.1877 0.4701; 0.5210 0.4057 0.4539; 0.3280 0.9979 0.7388; 0.5030 0.2241 0.7240; 0.3303 0.1691 0.9722; 0.5019 0.4125 0.9870; 0.3300 0.5046 0.2028; 0.4814 0.7628 0.2171; 0.3300 0.6930 0.4742; 0.5219 0.9123 0.4745; 0.3121 0.5115 0.7385; 0.4991 0.7519 0.7267; 0.3302 0.6738 0.9690; 0.5028 0.9201 0.9673; 0.6701 0.9972 0.2166; 0.8366 0.2457 0.2222; 0.6711 0.1615 0.4677; 0.8366 0.4118 0.4711; 0.6725 0.9975 0.7258; 0.8330 0.2477 0.7199; 0.6719 0.1639 0.9742; 0.8377 0.4109 0.9709; 0.6745 0.4821 0.2159; 0.8550 0.7612 0.2234; 0.6681 0.6651 0.4886; 0.8351 0.9182 0.4729; 0.6884 0.5051 0.7255; 0.8393 0.7539 0.7195; 0.6698 0.6688 0.9549; 0.8359 0.9169 0.9699"}}, "run_times": ["one route's r²SCAN+rVV10 relaxations and elastic bands in our DFT code, with starts and steps from PET-MAD (96 atoms): 778 s on 8 vCPUs (Intel Xeon).", "a search for paths with PET-MAD, and its r²SCAN+rVV10 saddles in our DFT code, 2 runs (96 atoms): 2,300 to 4,201 s each on 16 vCPUs (AMD EPYC).", "r²SCAN+rVV10 single points in our DFT code, with a search for lower electronic states and Bader charges (96 atoms): 1,150 s on 8 vCPUs (Intel Xeon).", "the phases, bands and saddle relaxed again in r²SCAN, in our DFT code, with steps from PET-MAD (96 atoms): 829 s on 8 vCPUs (Intel Xeon).", "r²SCAN single points in our DFT code, with a search for lower electronic states (96 atoms): 324 s on 8 vCPUs (AMD EPYC).", "the phases, bands and saddle relaxed again in PBEsol, in our DFT code, with steps from PET-MAD (96 atoms): 574 s on 8 vCPUs (AMD EPYC).", "PBEsol single points in our DFT code, with a search for lower electronic states (96 atoms): 243 s on 8 vCPUs (AMD EPYC).", "the phases, bands and saddle relaxed again in LDA, in our DFT code, with steps from PET-MAD (96 atoms): 502 s on 8 vCPUs (AMD EPYC).", "LDA single points in our DFT code, with a search for lower electronic states (96 atoms): 202 s on 8 vCPUs (AMD EPYC).", "HSE06 single points in our DFT code, with a search for lower electronic states (96 atoms): 31 s on one H100.", "r²SCAN+rVV10 single points in our DFT code, with a search for lower electronic states and Berry phases (96 atoms): 904 s on 8 vCPUs (Intel Xeon).", "r²SCAN single points in our DFT code, with a search for lower electronic states and Berry phases (96 atoms): 690 s on 8 vCPUs (Intel Xeon).", "PBEsol single points in our DFT code, with a search for lower electronic states and Berry phases (96 atoms): 347 s on 8 vCPUs (AMD EPYC).", "LDA single points in our DFT code, with a search for lower electronic states and Berry phases (96 atoms): 549 s on 8 vCPUs (Intel Xeon)."]}